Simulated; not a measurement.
{"formula": "VCl4", "space_group": "P-1", "property": "magnetic ordering temperature, exchange couplings and magnons", "method": {"name": "r²SCAN+U+rVV10 (U = 1 eV on V) fit to collinear orders' energies, with a classical Monte Carlo", "program": "The DFT code and UppASD 6.0.2", "known_error": "On oxides and fluorides with a U it was mostly too low, and came within a quarter of the measured ordering temperature for 7 of 9 in our first test but only 1 of 11 in a second, where it gave 0.1 to 2 times the measured one, and it was far too high for a ferromagnetic iodide."}, "notes": ["These values belong to the calculated collinear order, which may well not be the real one, and another order would have others.", "The couplings are from the energies of collinear orders, with the relaxed crystal held. 24 runs were made, in cells of up to 40 atoms. The k-meshes have 16 to 36 points.", "The Curie–Weiss temperature is much rougher than an ordering temperature, and can have the wrong sign where couplings compete.", "A coupling's neighbours are the number of such pairs that an atom of its first site has, on average.", "With the same couplings, quantum spins S would have mean-field and Curie–Weiss temperatures (S + 1)/S times as large as these classical ones.", "With a U the couplings and magnons may still be too strong. Classical spins order too low, which can hide that in the temperature.", "An element's sites are numbered as they come in the structure.", "The remaining notes are on the crystal's structure and ground state.", "In our tests on five chlorides and bromides, the gap in r²SCAN with a U was up to 1.5 eV too narrow.", "r²SCAN+U+rVV10 can choose the wrong magnetic order, or give one to a crystal that really has none.", "A U can give moments to a compound with one d electron that really has none, as it does the metal SrVO₃, and VO₂, whose ions really pair."], "caution": "Some of these results are doubtful; see the notes after them.", "values": {"curie_temperature_K": null, "mean_field_temperature_K": 8.2, "curie_weiss_temperature_K": 8.0, "model_keeps_the_order": true, "magnon_bandwidth_meV": 8.2, "mean_spins_with_what_they_induce_μB": {"V1": 1.0, "V2": 1.0}, "chief_couplings": [{"pair": "V1–V1", "distance_Å": 4.97, "neighbours": 1, "J_meV": 0.13}, {"pair": "V1–V1", "distance_Å": 5.93, "neighbours": 1, "J_meV": 0.18}, {"pair": "V1–V1", "distance_Å": 6.31, "neighbours": 2, "J_meV": 0.18}, {"pair": "V1–V1", "distance_Å": 7.24, "neighbours": 1, "J_meV": 0.18}, {"pair": "V2–V2", "distance_Å": 5.02, "neighbours": 1, "J_meV": -0.27}, {"pair": "V2–V2", "distance_Å": 6.31, "neighbours": 2, "J_meV": 0.17}, {"pair": "V2–V2", "distance_Å": 7.24, "neighbours": 1, "J_meV": -0.04}, {"pair": "V1–V2", "distance_Å": 5.22, "neighbours": 1, "J_meV": 0.16}, {"pair": "V1–V2", "distance_Å": 5.25, "neighbours": 1, "J_meV": -0.05}, {"pair": "V1–V2", "distance_Å": 5.74, "neighbours": 1, "J_meV": 0.56}, {"pair": "V1–V2", "distance_Å": 5.74, "neighbours": 1, "J_meV": 0.12}, {"pair": "V1–V2", "distance_Å": 6.28, "neighbours": 1, "J_meV": 0.42}, {"pair": "V1–V2", "distance_Å": 6.34, "neighbours": 1, "J_meV": 0.29}, {"pair": "V1–V2", "distance_Å": 6.46, "neighbours": 1, "J_meV": 0.26}, {"pair": "V1–V2", "distance_Å": 6.53, "neighbours": 1, "J_meV": -0.12}]}, "structure": {"cell": {"a": 6.312, "b": 9.507, "c": 9.526, "alpha": 77.79, "beta": 89.43, "gamma": 89.59}, "sites": [["V", "2i", 0.0769, 0.2505, 0.1326], ["V", "2i", 0.4212, 0.2481, 0.6328], ["Cl", "2i", 0.0656, 0.0669, 0.3067], ["Cl", "2i", 0.0765, 0.5706, 0.8047], ["Cl", "2i", 0.084, 0.81, 0.0419], ["Cl", "2i", 0.1024, 0.3083, 0.5723], ["Cl", "2i", 0.3966, 0.3133, 0.0769], ["Cl", "2i", 0.4182, 0.5789, 0.3026], ["Cl", "2i", 0.427, 0.8078, 0.5495], ["Cl", "2i", 0.4295, 0.0711, 0.8134]], "relaxed_in": "r²SCAN+U+rVV10 (U = 1 eV on V)", "starting_structure": "a calculated one from the Materials Project"}, "ground_state": {"method": "r²SCAN+U+rVV10", "program": "dft", "energy_above_hull_meV_per_atom": 13, "magnetic_order": "ferromagnetic", "kind_of_order_is_decided_in_this_method": false}, "notes_on_the_results": {"notes": ["Some of its fitted couplings may be false, so none of these values can be relied on.", "They are fitted to E = −Σ J e·e over pairs of unit vectors, so a positive J favours parallel spins. There are 16 couplings, out to 7.2 Å, which take in those of longer bonds. Of the couplings, 1 is too small to tell from none, and taken as none. The fit misses the energies by 0.00 meV per spin, where those energies span 1.6 meV per spin.", "All of one atom's couplings add up to: V1 +2.49, V2 +1.66 meV.", "This order isn't quite stable in the model, but cooling it in UppASD finds nothing that is lower by a thousandth of its energy.", "In a classical Monte Carlo (UppASD) it orders at 5.5 K, against 8.2 K in mean field. In one direction the order has next to no stiffness, so the Monte Carlo's figure depends much on the shape of the sample that was simulated, and isn't given as a value.", "The magnons are from linear spin-wave theory without anisotropy, and some spins twist almost freely, at least in one direction, so no stiffness is given for the long waves.", "The fit has strong couplings of opposite signs at about 6.5 Å. They may stand in for a longer bond that it lacks, in which case its ordering temperature and magnons may be far off.", "The remaining notes are on the crystal's structure and ground state.", "The crystal lies 13 meV per atom above another structure of this formula, one built by analogy with a form of NbCl₄, in space group P2/m.", "The magnetic order is undecided, since the lowest states are too close to rank with confidence.", "The gap depends on the order: in r²SCAN+U+rVV10 and on the same k-points, another state, with opposed spins and no net moment, has a gap that is 0.10 eV wider."]}, "run_times": {"this_property": ["r²SCAN+U+rVV10 single point, 24 runs (spin-polarised): from 17 s (20 atoms, 36 k-points) to 61 s (40 atoms, 3×3×3 k-mesh) on 16 vCPUs (AMD EPYC), summing to 13 min.", "UppASD, classical Heisenberg Monte Carlo temperature scan with the model's ground state and spin waves (4 spins and 25 couplings per cell, supercells of some thousands of spins): 26 s on 16 vCPUs (AMD EPYC).", "Together these used 3.6 vCPU-hours."]}}